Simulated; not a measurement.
{"material": "amorphous La₅₀Nb₂₅Ta₂₅ oxide", "family": "optical oxide films and glasses", "design": {"base": "La", "second": "Nb", "second_percent": 25, "third": "Ta", "third_percent": 25, "fourth": null, "fourth_percent": 0}, "nominal_atomic_percent": {"La": 16.67, "Nb": 8.33, "O": 66.67, "Ta": 8.33}, "method": "One cell of this glass, which learned potentials quenched from the melt and DFT then relaxed. One cell's values scatter about the glass's. Springs kept the hot anions from pairing. So fast a quench leaves more disorder than a real glass has, and the composition may really crystallise or unmix. VASP then calculated the cells in r²SCAN+rVV10 at one k-point, without spin. A cell counts as relaxed if no force is over 0.15 eV/Å. A learned potential proposes how the ions follow a strain or a field, and directions in which it slides are pinned. That can leave one cell's modulus a fifth too high. The moduli are Voigt's averages, an upper bound. Neighbours are counted within 1.32 times the cation's usual distance to its three nearest anions, and their means are over the cations. The mean bond length averages each kind of bond's median. The formation energy is from the elements' crystals and molecules, whose runs had their own cutoff and k-meshes, with no correction. The electrons' responses are plain r²SCAN's. The spectrum is of independent electrons on a finer mesh, with the empty bands raised by HSE06's shift. Tauc's line is fitted where α is 30,000 to 200,000 per cm, and no gap is given where it ends well below the cells' lowest transitions. The index is at 633 nm, from ε∞ in a finite field, with that spectrum's dispersion.", "check_against_measurements": {"summary": "Against measurements on dense films and bulk glasses of oxides and oxynitrides, this method's mean error, and its root-mean-square error in a change, were: density 1% low and 5% (45 cases); Young's modulus 18% low and 21% (29 cases); index 1% high and 3% (34 cases); dielectric constant κ 3% low and 37% (76 cases); Tauc gap 13% low and 23% (31 cases, and 1 with no value). Over amorphous materials of all sorts, they were 1% high and 2% for 50 bond lengths, and 1% high and 13% for 53 coordination numbers. No formation energy or thermal conductivity was compared.", "properties": {"density": {"bar": "met", "least_change_taken_as_resolved": "12%"}, "Young's modulus": {"bar": "missed, with an error in a change of 21% (23% among films), against a bar of 11% and 64% for predicting no change", "least_change_taken_as_resolved": "26%"}, "refractive index": {"bar": "missed, with an error in a change of 4.1% among films, against a bar of 3.5% and 19% for predicting no change", "least_change_taken_as_resolved": "7%"}, "dielectric constant κ": {"bar": "missed, with an error in a change of 37% (45% among films), against a bar of 15% and 90% for predicting no change", "least_change_taken_as_resolved": "57%"}, "Tauc gap": {"bar": "missed, with an error in a change of 23%, against a bar of 9% and 39% for predicting no change", "least_change_taken_as_resolved": "26%"}, "mean bond length": {"bar": "missed, with an error in a change of 2.7% among films, against a bar of 2% and 22% for predicting no change", "least_change_taken_as_resolved": "4%"}, "mean coordination number": {"bar": "missed, with an error in a change of 13% (15% among films), against a bar of 10% and 69% for predicting no change", "least_change_taken_as_resolved": "17%"}}}, "known_limit": "In the comparison with measurements, five of nine films with much La or Zr had a calculated κ of 1.6 to 1.8 times the measured one, though two of LaLuO₃ had a third too little. So a rise in κ that comes from adding either may not be real.", "atoms_in_the_cell": {"La": 16, "Nb": 8, "O": 64, "Ta": 8}, "density_g_per_cm3": 6.324, "youngs_modulus_gpa": 71.493, "mean_coordination": 6.562, "mean_bond_length_angstrom": 2.282, "formation_energy_ev_per_atom": -3.4, "static_dielectric_constant": 19.705, "refractive_index": 2.07, "tauc_gap_ev": 4.746, "bulk_modulus_gpa": 65.897, "shear_modulus_gpa": 27.098, "electronic_dielectric_constant": 4.132, "hse06_gap_between_levels_at_gamma_ev": 4.698, "failures": [], "structure_from_the_learned_potential": {"cubic_cell_side_angstrom": 11.371, "positions_angstrom": {"La": [[5.322, 4.198, 4.292], [9.089, 9.197, 4.805], [3.57, 9.488, 7.675], [7.756, 4.605, 1.082], [0.667, 11.176, 10.236], [6.304, 10.129, 2.11], [9.262, 2.324, 9.387], [0.348, 1.706, 4.015], [3.121, 5.664, 7.61], [0.911, 6.388, 0.01], [5.306, 0.895, 9.96], [0.75, 9.584, 2.551], [8.643, 9.979, 8.995], [3.137, 1.337, 1.442], [6.311, 7.483, 10.355], [6.952, 0.932, 6.604]], "Nb": [[4.968, 4.206, 10.23], [3.63, 2.205, 6.96], [8.963, 8.463, 0.807], [0.315, 8.397, 8.173], [8.377, 4.561, 6.739], [2.121, 2.876, 9.725], [9.463, 0.951, 1.161], [3.735, 0.326, 4.537]], "O": [[4.346, 2.967, 8.728], [7.518, 9.51, 0.013], [0.495, 5.752, 2.301], [10.505, 7.373, 4.123], [6.688, 5.328, 6.057], [4.917, 1.697, 5.399], [8.767, 9.473, 2.413], [6.547, 3.01, 2.522], [0.418, 2.423, 10.204], [9.567, 0.046, 10.932], [2.775, 5.235, 1.122], [5.154, 5.596, 0.214], [7.652, 5.403, 10.165], [5.74, 5.858, 2.651], [0.758, 4.252, 4.287], [2.166, 0.169, 3.398], [2.156, 9.092, 9.951], [2.003, 7.751, 7.459], [2.436, 1.263, 5.761], [1.091, 10.382, 7.583], [7.337, 0.572, 8.951], [9.267, 2.63, 0.416], [4.973, 8.208, 1.104], [10.375, 0.449, 8.521], [4.79, 0.428, 2.976], [10.881, 9.335, 9.578], [10.884, 8.346, 0.912], [10.957, 1.613, 6.172], [10.366, 8.729, 6.956], [1.269, 2.88, 1.918], [6.798, 8.554, 8.114], [3.431, 3.173, 3.253], [3.881, 3.934, 6.229], [9.695, 4.786, 5.466], [1.944, 2.762, 7.84], [2.729, 1.019, 10.093], [9.445, 1.878, 3.135], [7.471, 2.802, 5.039], [3.295, 5.939, 3.455], [4.627, 10.862, 0.466], [7.819, 2.943, 7.553], [7.054, 8.148, 5.267], [9.68, 4.459, 8.303], [8.848, 7.777, 10.095], [4.044, 10.106, 5.328], [11.242, 6.729, 9.012], [3.685, 3.079, 11.183], [4.655, 9.155, 9.849], [7.638, 0.65, 1.654], [9.221, 4.961, 2.824], [6.387, 3.093, 10.584], [4.572, 0.57, 7.703], [11.094, 10.631, 4.806], [10.145, 5.36, 11.082], [2.579, 7.873, 1.14], [5.064, 5.642, 8.937], [7.262, 0.081, 4.276], [8.932, 10.864, 6.58], [8.237, 6.371, 7.62], [7.963, 7.02, 1.187], [2.333, 4.823, 9.727], [2.092, 10.501, 0.83], [11.125, 0.237, 1.828], [4.672, 7.357, 6.809]], "Ta": [[10.616, 5.546, 3.806], [7.614, 1.773, 3.478], [6.549, 7.242, 6.759], [4.186, 6.454, 1.802], [3.425, 9.299, 0.022], [2.023, 4.395, 2.761], [9.347, 5.968, 9.526], [10.878, 11.254, 6.705]]}}, "structure_relaxed_by_dft": {"cubic_cell_side_angstrom": 11.26, "positions_angstrom": {"La": [[5.16, 4.204, 4.258], [9.018, 9.194, 4.707], [3.592, 9.438, 7.398], [7.716, 4.615, 1.112], [0.575, 11.172, 10.175], [6.226, 10.026, 2.126], [8.964, 2.291, 9.385], [0.414, 1.653, 3.929], [3.004, 5.655, 7.631], [0.907, 6.361, 11.234], [5.214, 0.681, 9.885], [0.799, 9.349, 2.59], [8.594, 9.86, 8.857], [3.089, 1.314, 1.379], [6.237, 7.398, 10.168], [6.848, 0.896, 6.56]], "Nb": [[5.113, 4.092, 10.135], [3.574, 2.233, 6.903], [8.875, 8.439, 0.73], [0.309, 8.29, 8.058], [8.207, 4.426, 6.594], [2.06, 2.89, 9.667], [9.368, 0.904, 1.218], [3.789, 0.429, 4.429]], "O": [[4.317, 2.967, 8.639], [7.387, 9.456, 11.193], [0.534, 5.737, 2.301], [10.562, 7.446, 4.088], [6.563, 5.282, 5.92], [4.913, 1.826, 5.374], [8.733, 9.518, 2.316], [6.484, 3.083, 2.554], [0.357, 2.402, 10.104], [9.423, 11.26, 10.857], [2.778, 5.213, 1.078], [5.229, 5.426, 0.317], [7.498, 5.289, 10.035], [5.722, 6.005, 2.755], [0.711, 4.165, 4.215], [2.248, 0.062, 3.304], [2.247, 8.097, 10.147], [1.946, 7.722, 7.231], [2.436, 1.212, 5.693], [1.124, 10.299, 7.593], [7.254, 0.497, 8.848], [9.199, 2.588, 0.501], [4.958, 8.053, 0.862], [10.23, 0.464, 8.45], [4.88, 0.63, 2.914], [10.899, 9.176, 9.56], [10.778, 8.239, 0.914], [10.908, 1.663, 6.094], [10.191, 8.703, 6.931], [1.249, 2.867, 1.733], [6.668, 8.524, 7.97], [3.248, 2.959, 3.311], [3.733, 3.981, 6.195], [9.627, 4.857, 5.456], [1.889, 2.7, 7.793], [2.684, 1.04, 10.08], [9.355, 1.805, 3.159], [7.564, 2.846, 5.041], [3.303, 5.684, 3.454], [4.55, 10.706, 0.598], [7.522, 2.929, 7.547], [7.011, 8.104, 5.122], [9.506, 4.318, 8.17], [8.736, 7.681, 9.946], [4.273, 10.103, 5.161], [11.065, 6.588, 8.767], [3.75, 3.104, 11.074], [4.422, 9.418, 9.642], [7.499, 0.684, 1.67], [9.142, 5.07, 2.829], [6.481, 2.882, 10.467], [4.497, 0.547, 7.605], [11.088, 10.531, 4.782], [10.006, 5.282, 10.928], [2.687, 7.91, 1.652], [4.984, 5.619, 8.923], [7.174, 0.065, 4.27], [8.885, 10.828, 6.454], [8.068, 6.263, 7.528], [7.851, 7.032, 1.164], [2.123, 4.805, 9.669], [1.99, 10.273, 0.663], [11.074, 0.237, 1.793], [4.59, 7.279, 6.67]], "Ta": [[10.549, 5.578, 3.825], [7.505, 1.77, 3.471], [6.47, 7.187, 6.605], [4.178, 6.385, 1.79], [3.379, 9.094, 0.07], [1.975, 4.333, 2.7], [9.23, 5.858, 9.351], [10.82, 11.204, 6.653]]}}, "run_times": ["melt and quench on the learned potential PET-MAD-S 1.6 (with VASP's single points, to correct its pressure), 6 runs (96 atoms): 4,579 to 12,215 s each on 4 vCPUs (AMD EPYC, Intel Xeon).", "r²SCAN+rVV10 relaxation in VASP, 6 runs (96 atoms): 1,414 to 3,035 s each on 16 vCPUs (AMD EPYC, Intel Xeon).", "r²SCAN response to a field in VASP, 4 runs (96 atoms): 3,461 to 5,443 s each on 16 vCPUs (AMD EPYC, Intel Xeon).", "r²SCAN+rVV10 force constants in VASP, 4 runs (96 atoms): 636 to 1,487 s each on 16 vCPUs (AMD EPYC, Intel Xeon).", "r²SCAN+rVV10 elastic constants in VASP, 6 runs (96 atoms): 1,183 to 3,279 s each on 16 vCPUs (AMD EPYC, Intel Xeon).", "HSE06 levels in VASP, 4 runs (96 atoms): 460 to 683 s each on 16 vCPUs (AMD EPYC).", "r²SCAN optical spectrum in VASP, 4 runs (96 atoms): 1,153 to 1,601 s each on 16 vCPUs (AMD EPYC).", "r²SCAN response to a field in VASP (again, by damped steps, as the Born charges had missed their sum rule) (96 atoms): 5,849 s on 16 vCPUs (AMD EPYC)."]}